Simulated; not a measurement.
{"formula": "BaZrGe3O9", "space_group": "P-6c2", "property": "relaxed structure and formation energy", "method": {"name": "r²SCAN", "program": "dft", "known_error": "On oxides and halides in our tests, it missed measured formation enthalpies by 0.07 eV per atom and volumes by 1% on average. Its competing phases and elements may have used any of our builds. Put on one zero, their energies agreed within 0.13 meV per atom in nine of ten, but about one magnetic run in fifty ended in another state."}, "notes": ["A learned potential took the relaxation's first steps, and DFT finished it. No distortion of lower symmetry was looked for, except any that an order of spins or orbitals brings, so the crystal may be unstable against one.", "The hull is built from a list of measured and predicted phases of these elements, in the same method. Most of those were relaxed by a learned potential and then loosely by DFT, which in a few left the potential's cell as it was.", "In our tests the cohesive energies of 22 transition metals missed by 0.4 eV per atom on average, and a compound carries its elements' errors in proportion.", "A label such as O1 counts that element's sites, in the structure's order.", "The formation energy is relative to bcc Ba, ω-Zr (lower in r²SCAN than its usual form), diamond Ge and O₂ molecules.", "Our list of phases has no other structure of this formula, so none was compared.", "The gap in r²SCAN is typically 20 to 30% too narrow, by our tests."], "values": {"formation_energy_eV_per_atom": -2.485, "energy_above_hull_meV_per_atom": 12, "cohesive_energy_eV_per_atom": 5.69, "band_gap_eV": 4.45, "gap_is_direct": false, "least_direct_gap_eV": 4.56, "density_g_per_cm3": 4.47, "volume_Å3_per_atom": 15.66, "magnetic_order": "none", "dimensions_of_bonding": 3, "is_polar": false, "nearest_neighbours_Å": {"Ge–O": 1.73, "Zr–O": 2.09, "Ba–O": 2.81}, "neighbours": {"Ba": "12 O (6 at 2.81 and 6 at 3.61 Å)", "Zr": "6 O at 2.09 Å [ZrO₆ octahedron, angles 83 to 95°]", "Ge": "4 O (2 at 1.73, 1 at 1.76 and 1 at 1.77 Å) [GeO₄ tetrahedron, angles 104 to 114°]", "O1": "2 Ge at 1.76 and 1.77 Å (129° apart) and 2 Ba at 3.61 Å", "O2": "1 Ge at 1.73 Å, 1 Zr at 2.09 Å (Ge–O–Zr 133°) and 1 Ba at 2.81 Å"}, "shortest_distances_of_other_pairs_Å": {"Ge–Ge": 3.19, "Zr–Ge": 3.51, "Ba–Ge": 3.92}, "lowest_mixture_of_other_formulas": [{"formula": "BaGe4O9", "space_group": "P321", "share_of_atoms": 0.667, "formation_energy_eV_per_atom": -2.097, "structure_is_from": "the Materials Project"}, {"formula": "ZrO2", "space_group": "P2_1/c", "share_of_atoms": 0.214, "formation_energy_eV_per_atom": -3.742, "structure_is_from": "the Materials Project"}, {"formula": "BaGeO3", "space_group": "C2/c", "share_of_atoms": 0.119, "formation_energy_eV_per_atom": -2.502, "structure_is_from": "OQMD"}], "energy_above_that_mixture_meV_per_atom": 12}, "structure": {"cell": {"a": 6.947, "c": 10.492}, "sites": [["Ba", "2a", 0, 0, 0], ["Zr", "2c", "1/3", "2/3", 0], ["Ge", "6k", 0.4386, 0.0428, 0.25], ["O", "6k", 0.4021, 0.2772, 0.25], ["O", "12l", 0.0979, 0.4059, 0.1118]], "relaxed_in": "r²SCAN", "before_relaxation": {"source": "a calculated one from the Open Quantum Materials Database", "space_group": "P-6c2", "cell": {"a": 6.915, "c": 10.48}, "sites": [["Ba", "2a", 0, 0, 0], ["Zr", "2c", "1/3", "2/3", 0], ["Ge", "6k", 0.4358, 0.0431, 0.25], ["O", "6k", 0.3977, 0.2792, 0.25], ["O", "12l", 0.097, 0.4005, 0.1107]]}}, "notes_on_the_results": {"notes": ["Through its 12 O, Ba shares faces with 2 Ba, edges with 3 Zr and 6 Ge, and corners with 6 Ge. Through its 6 O, Zr shares edges with 3 Ba, and corners with 6 Ge. Through its 4 O, Ge shares edges with 2 Ba, and corners with 2 Ba, 2 Zr and 2 Ge (Ge–O–Ge 129°).", "The relaxed crystal is itself among the listed phases, one from OQMD.", "No moments survive from a start with parallel spins.", "The band gap is indirect, from K to Γ. The least direct gap lies at Γ."]}, "run_times": {"relaxation_and_ground_state": ["The learned potential PET-MAD, first guess at the structure, which DFT may not use (28 atoms): 16 s on 4 vCPUs (Intel Xeon).", "r²SCAN single point, 2 runs (28 atoms): 39 s (48 k-points, spin-polarised) and 46 s (108 k-points) on 4 vCPUs (AMD EPYC).", "r²SCAN relaxation (28 atoms, 48 k-points, 4 steps): 12 s on 16 vCPUs (AMD EPYC).", "r²SCAN single point with band energies (28 atoms, 48 k-points, bands at 22 k-points): 15 s on 16 vCPUs (AMD EPYC).", "r²SCAN single point with band energies (28 atoms, 48 k-points, bands at 12 k-points): 32 s on 4 vCPUs (AMD EPYC).", "Together these used 16 vCPU-minutes."]}}